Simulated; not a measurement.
{"formula": "Y6SeO12", "space_group": "R-3", "property": "refractive index and optical absorption", "method": {"name": "r²SCAN by independent particles, moved to HSE06's gap, without excitons, local fields, phonons or spin–orbit coupling", "program": "dft", "known_error": "In our tests on 54 crystals with direct gaps over 1.2 eV, it missed the refractive index measured below the gap by 3% on average, while Abbe numbers were about a quarter too high, and absorption near the edge was often only half the measured."}, "notes": ["The onsets share the error of HSE06's gap. In our tests on 150 semiconductors to which it gave 1 to 4 eV, HSE06 missed the measured gap by 0.3 eV on average, and was up to about 1 eV too narrow in ionic ones.", "The remaining notes are on the crystal's structure and ground state.", "The gap in r²SCAN is typically 20 to 30% too narrow, by our tests."], "values": {"refractive_index_at_long_wavelengths": 1.93, "electronic_permittivity": 3.74, "refractive_index_at_589_nm": 1.97, "refractive_index_at_589_nm_by_polarisation": {"across c": 1.97, "along c": 1.96}, "birefringence_at_long_wavelengths": 0.013, "birefringence_at_589_nm": 0.011, "abbe_number": 41, "onset_of_direct_absorption_at_1_per_μm_eV": 4.09, "onset_above_band_gap_eV": 0.17, "onset_of_direct_absorption_at_10_per_μm_eV": 5.56, "direct_absorption_at_589_nm_per_μm": 0, "efficiency_of_an_ideal_solar_cell_0.5_μm_thick_by_direct_absorption_percent": 0.0}, "structure": {"cell": {"a": 9.664, "c": 9.29}, "sites": [["Y", "18f", 0.045, 0.2554, 0.6456], ["Se", "3a", 0, 0, 0], ["O", "18f", 0.0337, 0.2266, 0.4033], ["O", "18f", 0.0436, 0.1772, 0.8925]], "relaxed_in": "r²SCAN", "starting_structure": "a guess, made by putting other elements into another crystal's structure, and relaxing or resizing it with learned potentials"}, "ground_state": {"method": "r²SCAN", "program": "dft", "energy_above_hull_meV_per_atom": 8, "magnetic_order": "none"}, "notes_on_the_results": {"notes": ["Every transition is moved up by 1.16 eV, which makes the least direct gap 4.06 eV, as in HSE06. The band gap in HSE06 is 3.92 eV, and without phonons nothing is absorbed between the two.", "The transition across r²SCAN's least direct gap, at Γ, is weak: its Kane energy 2|p|²/m is 0.17 eV, as a mean over polarisations (0.26 across c and 0.00 along c). That is summed over the 2 transitions within about 0.03 eV of the lowest. No transition at that point up to 3.0 eV higher has a mean Kane energy of 1 eV.", "Some polarisation reaches 1 per μm at 4.07 eV, and at 4.43 eV all of them do, a spread of 0.36 eV. By axis, it is first reached at 4.43 eV across c and 4.07 eV along c.", "Up to 11 eV, the mean ε₂, smoothed, has peaks of 0.79 at 5.7 eV and 7.2 at 10.1 eV."]}, "run_times": {"this_property": ["HSE06 single point with band energies (19 atoms, 54 k-points, bands at 3 k-points): 26 s on 16 vCPUs (AMD EPYC).", "r²SCAN single point with independent-particle optics, 2 runs (19 atoms, 81 k-points): 15 s (1 k-point for the optics, 60 empty bands) and 18 min (85 empty bands) on 4 vCPUs (AMD EPYC).", "Together these used 79 vCPU-minutes."]}}